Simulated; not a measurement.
{"formula": "Cu2MgO4", "space_group": "I4_1/a", "property": "doping limits", "method": {"name": "r²SCAN supercells of the charged native defects, at one k-point, corrected for their size, and set against HSE06's band edges", "program": "VASP 6.6.1, with our DFT code for the band edges and the permittivity, and pydefect 0.10.1 for the correction", "known_error": "Where two crystals' limits differed by 0.75 eV or more, the one with the lower value had reached the higher measured carrier density in 26 of 26 p-type pairs, mostly against three oxides, and 36 of 47 n-type ones, and in wide gaps the limits can be too hopeful by 0.7 eV or more."}, "notes": ["The limits are from vacancies of Cu, Mg and O; interstitial Cu, Mg and O; the antisites O on Cu, O on Mg, Cu on O, Cu on Mg, Mg on O and Mg on Cu. Net charges are in brackets, with any spin. With its electrons paired, each is taken at its usual charges, or, if it has none, at growing charges of both signs, up to one that is too great for it, and beyond 4 only as far as its ions' full charges lead. Unpaired electrons are tried where one of those states has a level for them. A listed state needn't be the defect's stable one anywhere in the gap, and at a high charge may include carriers that the host traps beside it. The supercell has 84 atoms, and its images lie 9.7 Å apart. There, at one mean-value k-point, away from Γ, VASP relaxed 73 defect structures with PBEsol, and then, with r²SCAN, each defect's best at each charge that it held. A relaxation stops, often at its first step in the second functional, once it is predicted to gain under 4 meV more in the first or 8 meV in the second, and that gain is counted. One that runs out of steps may have up to 50 meV left. The size correction (after Kumagai and Oba) uses a static permittivity of 11 to 24 by axis.", "A limit is the Fermi level at which the first of these native defects costs nothing, and says nothing of whether a dopant dissolves or is shallow.", "The remaining notes are on the crystal's structure and ground state.", "In our tests on oxides and fluorides of Cu or Ag that is beyond divalent, the gap in r²SCAN was typically 45 to 65% narrower than HSE06's, which may itself be too wide."], "caution": "Some of these results are doubtful; see the notes after them.", "values": {"host_band_gap_eV": 2.12, "p_type_limit_above_valence_band_eV": 0.55, "n_type_limit_below_conduction_band_eV": -1.11, "growth_for_these_limits": "the only one that competing phases leave", "are_only_lower_bounds": true}, "structure": {"origin_choice": 2, "cell": {"a": 5.368, "c": 9.313}, "sites": [["Cu", "8c", 0, 0, 0], ["Mg", "4b", 0, 0.25, 0.625], ["O", "16f", 0.1569, 0.0468, 0.8272]], "relaxed_in": "r²SCAN", "starting_structure": "a calculated one from the Alexandria database"}, "ground_state": {"method": "r²SCAN", "program": "our DFT code", "energy_above_hull_meV_per_atom": 12, "magnetic_order": "none"}, "notes_on_the_results": {"notes": ["Aligned by the mean electrostatic potential, HSE06's valence-band top lies 0.93 eV below r²SCAN's, and its conduction-band bottom 0.33 eV above r²SCAN's, whose gap is 0.86 eV with the supercell's settings. The chemical potentials are bounded by the crystal's competing phases, calculated in our DFT code with r²SCAN at 0 K, and by O₂ at 1000 K and 1 bar, with free energies from CODATA and the NIST-JANAF tables. Any lower form of its own formula is ignored. These energies put the crystal 10 meV per atom above its competing phases of other formulas, which is within the functional's error, so it is taken as level with them, which narrows the chemical potentials' range or fixes them.", "p-type limit: 0.55 eV, counted from the valence-band top into the gap. With the Fermi level there, Cu on Mg (+, spin 1) costs nothing. This is with chemical potentials, counted from the elements at 0 K, of −1.56 eV for Cu, −5.95 eV for Mg and 0.00 eV for O, in equilibrium with solid Cu₃O₄ (structure by analogy) and solid MgO from the Materials Project. By these energies the crystal can't form from O₂ at 1000 K and 1 bar (−1.10 eV for O). The limit depends on how stable solid Cu₃O₄ really is, for which only a predicted structure was used.", "In that growth, with the Fermi level at the valence-band top, the formation energies, in the order in which the donors would pin it, are −0.55 eV for Cu on Mg (+, spin 1), −0.36 eV for the O vacancy (2+), −0.27 eV for Cu on Mg (2+, spin 3/2), −0.32 eV for interstitial Cu (3+), 0.07 eV for interstitial Cu (2+, spin 1/2), 0.23 eV for Cu on O (3+), 0.28 eV for O on Cu (2+, spin 1/2), 1.30 eV for Mg on O (4+), 0.72 eV for interstitial Mg (2+), 0.45 eV for the O vacancy (+, spin 1/2), 0.91 eV for Cu on O (2+, spin 1/2), 1.46 eV for Mg on O (3+, spin 1/2), 2.12 eV for Mg on O (2+), 1.07 eV for O on Cu (+), 2.46 eV for O on Mg (2+, spin 1), 2.17 eV for Cu on O (+) and 3.34 eV for O on Mg (+, spin 1/2). Where a defect costs more at a greater charge, by these energies it never takes that charge with the Fermi level in the gap. Cu on Mg (+, spin 1) has 6 O at 2.03 to 2.21 Å, where Mg had 8 O at 2.19 to 2.33 Å (of which 2 O are now 2.70 Å away), and lies 0.4 Å off the site.", "n-type limit: −1.11 eV, counted from the conduction-band bottom into the gap, and so inside the band. Only with the Fermi level there would the Cu vacancy (3−) cost nothing. This is in the same growth. The limit depends on how stable solid Cu₃O₄ really is, for which only a predicted structure was used.", "In that growth, with the Fermi level at the conduction-band bottom, the formation energies, in the order in which the acceptors would pin it, are 3.33 eV for the Cu vacancy (3−), 2.40 eV for the Mg vacancy (2−), 1.49 eV for Mg on Cu (−), 2.99 eV for the Cu vacancy (2−, spin 1/2), 3.90 eV for O on Mg (2−), 2.61 eV for O on Cu (−), 2.91 eV for the Cu vacancy (−, spin 1), 2.96 eV for the Mg vacancy (−, spin 1/2) and 3.81 eV for O on Mg (−, spin 1/2). Where a defect costs more at a greater charge, by these energies it never takes that charge with the Fermi level in the gap. Around the Cu vacancy (3−), its 4 nearest O (at first 1.83 Å away) move about 0.1 Å outwards.", "O on Cu (3+), O on Mg (4+), O on Mg (3+), Cu on O (5+) and Cu on O (4+) are left out, since each doesn't hold that charge here, and takes electrons from the valence band or from distant atoms. Mg on O (+), interstitial O (2−), interstitial O (−), O on Cu (3−), O on Cu (2−), O on Mg (4−), O on Mg (3−), Cu on O (−), Mg on O (2−) and Mg on O (−) are left out, since each doesn't hold that charge here, and gives electrons to the conduction band or to distant atoms. Whether a defect holds a charge was tested only in PBEsol or r²SCAN, so a state that is left out might be held with the Fermi level between r²SCAN's band edge and HSE06's. Both limits lie beyond r²SCAN's own band edges, so such a state could pin the Fermi level sooner. A hole or an electron in a wide orbital that is made of a band's own states is taken to move with that band's edge from r²SCAN to HSE06. The formation energies above include that change, which is 0.93 eV for Cu on Mg (2+, spin 3/2). Far inside a band, a charge state that wasn't calculated can form first. So may one that the defect doesn't hold at the band's edge. Such a limit can therefore be too hopeful, by up to about 1 eV.", "A separate study of Cu on Mg found a state at a charge of −1 that isn't counted here. In the same growth it would put the n-type limit at −0.75 eV, so the one that is given may be too hopeful."]}, "run_times": {"this_property": ["Our DFT code, r²SCAN single point (14 atoms, 75 k-points): 3 s on 4 vCPUs (AMD EPYC).", "Our DFT code, HSE06 single point with band energies (14 atoms, 5×5×5 k-mesh, bands at 1 k-point): 47 s on 16 vCPUs (Intel Xeon).", "Our DFT code, r²SCAN single point with band energies (14 atoms, 128 k-points, bands at 4 k-points): 4 s on 4 vCPUs (AMD EPYC).", "Our DFT code, r²SCAN DFPT Γ-point phonons, permittivity and Born charges with their ground state (14 atoms, 6×6×6 k-mesh, further k-points of its own for the field's response): 47 s on 16 vCPUs (AMD EPYC).", "pydefect, finite-size charge corrections, 105 runs: 1 to 3 s each on 4 vCPUs, summing to 4.0 min.", "Its runs, timed or not, include those on the perfect crystal, and any on an element, but not those behind its hull of competing phases."]}}